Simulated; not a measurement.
{"formula": "K3NaPt2O6", "space_group": "C2/m", "property": "refractive index and optical absorption", "method": {"name": "r²SCAN by independent particles, moved to HSE06's gap, without excitons, local fields, phonons or spin–orbit coupling", "program": "dft", "known_error": "In our tests on 54 crystals with direct gaps over 1.2 eV, it missed the refractive index measured below the gap by 3% on average, while Abbe numbers were about a quarter too high, and absorption near the edge was often only half the measured."}, "notes": ["If p, d or f levels of Pt form a band edge, spin–orbit coupling mixes them, which can brighten a weak or forbidden transition, though not one that parity forbids.", "If this gap lies between the filled and the empty d levels of Pt, excitations within that shell can absorb light far below it.", "The onsets share the error of HSE06's gap. We have no test on such crystals, and in our tests on nine compounds of Pd, Pt or Ir without moments, none an oxide, fluoride or chloride, HSE06 missed the measured gap by 0.3 eV on average, either way.", "Coordinates of k are in the reciprocal axes of the conventional cell.", "The remaining notes are on the crystal's structure and ground state.", "In our tests on compounds of Rh, Ir, Pd, Pt or Au with oxygen or a halogen, the gap in r²SCAN was typically 30 to 50% narrower than HSE06's, which may itself be too wide."], "structure": {"cell": {"a": 5.593, "b": 9.688, "c": 6.127, "beta": 107.83}, "sites": [["K", "2a", 0, 0, 0], ["K", "4g", 0, 0.3412, 0], ["Na", "2d", 0, 0.5, 0.5], ["Pt", "4h", 0, 0.1668, 0.5], ["O", "4i", 0.2001, 0, 0.6765], ["O", "8j", 0.2404, 0.3198, 0.6792]], "relaxed_in": "r²SCAN", "starting_structure": "a calculated one from the Open Quantum Materials Database"}, "values": {"refractive_index_at_long_wavelengths": 2.17, "electronic_permittivity": 4.71, "refractive_index_at_589_nm": 2.27, "refractive_index_at_589_nm_by_polarisation": {"perpendicular to the ab plane": 2.07, "along b": 2.36, "along a": 2.36}, "birefringence_at_long_wavelengths": 0.233, "birefringence_at_589_nm": 0.285, "abbe_number": 14, "onset_of_direct_absorption_at_1_per_μm_eV": 3.24, "onset_above_band_gap_eV": 0.15, "onset_of_direct_absorption_at_10_per_μm_eV": 3.38, "direct_absorption_at_589_nm_per_μm": 0, "efficiency_of_an_ideal_solar_cell_0.5_μm_thick_by_direct_absorption_percent": 2.4}, "ground_state": {"method": "r²SCAN", "program": "dft", "energy_above_hull_meV_per_atom": 15, "magnetic_order": "none"}, "notes_on_the_results": {"notes": ["Every transition is moved up by 1.32 eV, which makes the least direct gap 3.24 eV, as in HSE06. The band gap in HSE06 is 3.09 eV, and without phonons nothing is absorbed between the two.", "The transition across r²SCAN's least direct gap, at the zone-boundary point k = (0, 1, 0), is weak: its Kane energy 2|p|²/m is 0.29 eV, as a mean over polarisations. The first transition at that point whose mean Kane energy is 1 eV or more lies 2.63 eV higher.", "The polarisations' onsets lie close together: their spread, from where one reaches 1 per μm to where all do, is 0.05 eV.", "Up to 10 eV, the mean ε₂, smoothed by 0.1 eV, has 5 peaks, of which the lowest in energy and the most prominent are 2.6 at 3.8 eV, 11 at 6.6 eV, 3.9 at 7.9 eV and 3.1 at 8.8 eV.", "Sunlight (AM1.5G) offers 1.4 mA/cm² above the band gap of 3.09 eV, of which a film 500 nm thick on a mirror, with no reflection at its front, absorbs 1.0 by direct transitions. With only the radiative loss of a perfect absorber with that gap, a film's efficiency would be 2.4%."]}, "run_times": {"this_property": ["HSE06 single point with band energies (12 atoms, 4×4×4 k-mesh, bands at 3 k-points): 18 s on 16 vCPUs (Intel Xeon).", "r²SCAN single point with independent-particle optics (12 atoms, 5×5×5 k-mesh, 100 bands, k·p interpolation between the k-points): 39 s on 4 vCPUs (Intel Xeon).", "r²SCAN single point with independent-particle optics (12 atoms, 5×5×5 k-mesh, 1 k-point for the optics, 28 empty bands): 17 s on 4 vCPUs (Intel Xeon).", "Together these used 8.5 vCPU-minutes."]}}